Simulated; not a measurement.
{"formula": "CsCuIF", "space_group": "P3m1", "property": "electric field gradients and quadrupole couplings", "method": {"name": "r²SCAN+rVV10", "program": "dft", "known_error": "In our tests on 74 crystals, 83 quadrupole couplings of various elements lay typically 10% from the measured ones, and within 25% four times in five, though small ones can be far off."}, "notes": ["The gradients are for atoms at rest. Vzz is the tensor's principal value of largest size. A coupling is the size of eQVzz/h, for the isotope's tabulated quadrupole moment Q (Stone, IAEA, INDC(NDS)-0833, 2021).", "Spin–orbit coupling is left out, which can move the gradients at and beside I. In our tests it moved some heavy elements' by next to nothing, and Bi's in Bi₂Se₃ by over half.", "The remaining notes are on the crystal's structure and ground state.", "r²SCAN binds monovalent Cu in halides too weakly against divalent Cu and the metal, by 0.3 to 0.5 eV for each Cu atom in our tests against measurement. So it makes the real CuCl, CuBr and CuI unstable, and halides with less Cu too stable.", "r²SCAN+rVV10 puts Cu's and Ag's filled d levels too high, so such a compound's gap is typically 1 to 2 eV too narrow, and can close."], "structure": {"cell": {"a": 4.435, "c": 6.644}, "sites": [["Cs", "1a", 0, 0, 0], ["Cu", "1b", "1/3", "2/3", 0.455], ["I", "1c", "2/3", "1/3", 0.5473], ["F", "1b", "1/3", "2/3", 0.1548]], "relaxed_in": "r²SCAN+rVV10", "starting_structure": "a calculated one from the Alexandria database"}, "values": {"sites": {"Cs": {"Vzz_1e21_V_per_m2": 4.86, "asymmetry": 0.0, "isotope": "133Cs", "quadrupole_coupling_size_MHz": 0.403, "highest_NQR_line_MHz": 0.086}, "Cu": {"Vzz_1e21_V_per_m2": -4.03, "asymmetry": 0.0, "Vzz_axis": "along c (towards a neighbouring F)", "isotope": "63Cu", "quadrupole_coupling_size_MHz": 21.4, "highest_NQR_line_MHz": 10.7}, "I": {"Vzz_1e21_V_per_m2": -26.6, "asymmetry": 0.0, "isotope": "127I", "quadrupole_coupling_size_MHz": 442, "highest_NQR_line_MHz": 133}, "F": {"Vzz_1e21_V_per_m2": 6.31, "asymmetry": 0.0}}}, "ground_state": {"method": "r²SCAN+rVV10", "program": "dft", "energy_above_hull_meV_per_atom": 103, "magnetic_order": "none"}, "notes_on_the_results": {"notes": ["By Löwdin's projections, Cu's d orbitals hold 9.89 electrons, and dxy + dx²−y² − (dxz + dyz)/2 − dz² is 0.00, with z along the axis of Vzz. These counts move charge from anions to cations, so they compare only between sites with like neighbours, and to about 0.03 electron. A positive imbalance makes Vzz more positive, but uneven p orbitals, which aren't counted, often outweigh it."]}, "run_times": {"this_property": ["r²SCAN+rVV10 single point with electric field gradients (4 atoms, 450 k-points): 20 s on 4 vCPUs (Intel Xeon).", "r²SCAN+rVV10 single point (4 atoms, 450 k-points): 26 s on 4 vCPUs (Intel Xeon).", "Together these used 3.1 vCPU-minutes."]}}